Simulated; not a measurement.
{"formula": "PdAl3", "space_group": "P2_1/m", "property": "optical response and colour of a metal", "method": {"name": "r²SCAN", "program": "dft", "known_error": "In our tests on 21 metals, its reflectance near 633 nm missed the measured one by 4 percentage points in the median, but by 19 to 28 in copper, TiN and AuAl₂, and in an earlier test by 38 in VN."}, "notes": ["The spectrum is that of independent particles, without local fields or spin–orbit coupling. The free electrons' damping isn't calculated, but taken as 0.1 eV. The transitions between bands are smeared by 0.1 eV, and their lifetimes, which would smooth peaks and dips, are left out.", "A reflectance is a flat surface's at normal incidence, and the colour is that of its mirror reflection in daylight. They and ε are means over polarisations. The film is free-standing and has that mean ε, and the sunlight is AM1.5G. The sphere is far smaller than the wavelength, and a value for a range is a mean over photon energy.", "The lowest plasmon is taken as the first energy at which ε₁ rises through zero with an ε₂ under 2, or under 5 if that zero is sharp. The strongest peak of energy loss can lie far higher. Over 8 eV ε₁ often grazes zero, so the plasmon can be many eV wide, and another zero could have counted. Its energy hasn't been tested against measurement."], "caution": "The crystal's structure or ground state is in some doubt; see the notes after the results.", "values": {"unscreened_plasma_energy_of_free_electrons_eV": 5.44, "least_unscreened_plasma_energy_over_polarisations_eV": 4.29, "polarisation_of_plasmon_and_onset": "in the direction in which the crystal conducts best", "lowest_plasmon_eV": 17.35, "interband_onset_eV": null, "reflectance_percent": {"450 nm": 66, "550 nm": 64, "633 nm": 66, "650 nm": 66}, "permittivity_at_633_nm": {"ε1": -7.9, "ε2": 29}, "interband_ε2": {"0.5 eV": 64, "0.75 eV": 63, "1 eV": 57, "1.25 eV": 48, "1.5 eV": 36, "2 eV": 28, "3 eV": 19, "5 eV": 5.6}, "plasmonic_quality_−ε1/ε2_at_633_nm": 0.28, "colour_CIELAB": {"L*": 84, "a*": 1, "b*": -1, "C*": 1}, "sunlight_absorbed_by_an_opaque_piece_percent": 31, "daylight_through_a_10_nm_film_percent": 15, "width_of_hyperbolic_range_eV": 0.0, "absorption_of_a_small_sphere_in_water_um2_per_um3": {"400 to 700 nm": 10, "700 to 1350 nm": 3.1}, "mean_interband_ε2_from_800_to_2500_nm": 53}, "structure": {"cell": {"a": 3.192, "b": 8.291, "c": 4.956, "beta": 107.72}, "sites": [["Pd", "2e", 0.2339, 0.25, 0.4764], ["Al", "2e", 0.9501, 0.25, 0.9174], ["Al", "4f", 0.3627, 0.5345, 0.7319]], "relaxed_in": "r²SCAN", "starting_structure": "a calculated one from the Alexandria database"}, "ground_state": {"method": "r²SCAN", "program": "dft", "energy_above_hull_meV_per_atom": 46, "magnetic_order": "none"}, "notes_on_the_results": {"notes": ["The free electrons' plasma energy is 5.44 eV (6.9 nearly perpendicular to the bc plane, 4.8 along b and 4.3 at 8° from c). The plasmon is given for light polarised in the direction in which the crystal conducts best. With the transitions between bands, the lowest plasmon lies at 17.35 eV, where that polarisation's ε₁ rises through zero and ε₂, with the free electrons' part, is 0.54.", "For light polarised in the direction in which the crystal conducts best, the ε₂ of the transitions between bands is already over 1 at 0.3 eV, the lowest energy that is looked at, so no onset is given. A clear window, in which it stays under 1 just above the plasmon, is looked for only where the plasmon lies under 5 eV.", "At 633 nm, by axis, ε is −17 + 24i at 6° from a, −3.3 + 33i nearly perpendicular to the ab plane and −3.1 + 29i along b. Depending on the polarisation, the reflectance runs from 61 to 72%, a contrast of 11 points.", "The absorption of a small sphere of it in water has no strong, clear peak between 0.5 and 5 eV, but rises to 91 μm² per μm³ by 5 eV. The sphere's plasmon needs ε₁ near −3.5 and a small ε₂.", "From 0.59 eV to 1.31 eV, ε₁ is negative for one polarisation and positive for another, and that is the widest of several such stretches. But to count as hyperbolic it has to be larger in size than ε₂ in both, and no such range is 0.05 eV wide. Within that stretch it comes nearest at 0.72 eV, where ε is −56 + 90i nearly perpendicular to the bc plane and 10 + 63i at 3° from c.", "The remaining notes are on the crystal's structure and ground state.", "Another structure of this formula, one built by analogy with a form of NiAl₃, in space group Pnma, lies 20 meV per atom below the crystal."]}, "run_times": {"this_property": ["r²SCAN single point with independent-particle optics (8 atoms, 462 k-points, 231-point k-mesh for the optics, 78 bands, k·p interpolation between the k-points): 96 s on 4 vCPUs (AMD EPYC)."]}}